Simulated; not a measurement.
{"formula": "Zr2WO4(PO4)2", "space_group": "Pbcn", "property": "point defect", "of": {"defect": "Al on Zr's site"}, "method": {"name": "HSE06 supercell at one k-point, with the atoms held where r²SCAN left them after a search in PBEsol, and corrected for its size", "program": "VASP 6.6.1, with our DFT code for the band gap and the permittivities, and pydefect 0.10.1 for the correction", "known_error": "Only two deep acceptors' levels were checked, which were 0.06 and 0.13 eV deeper than measured; it binds localised holes less deeply than our study in r²SCAN, by up to 2 eV in the widest gaps."}, "notes": ["Charges from +1 to −1 were calculated, in a supercell of 68 atoms whose images lie 9.2 Å apart. There, at one mean-value k-point, away from Γ, VASP relaxed nine defect structures with PBEsol, and then, with r²SCAN, the best at each charge that the defect held. A relaxation stops, often at its first step in the second functional, once it is predicted to gain under 4 meV more in the first or 8 meV in the second, and that gain is counted. One that runs out of steps may have up to 50 meV left. The size correction (after Kumagai and Oba) uses a static permittivity of 8.0 to 9.4 by axis.", "Only the nearest neighbours are listed, so longer bonds may be left out.", "In such a compound of W, HSE06's gap may be too wide as well as too narrow, and the levels' depths err with it.", "The remaining notes are on the crystal's structure and ground state.", "In a wide-gap oxide of Ti, V, Nb, Ta, Mo or W, the gap in r²SCAN is typically 0 to 15% below the measured edge of absorption, by our tests."], "caution": "Some of these results are doubtful; see the notes after them.", "values": {"host_band_gap_eV": 5.28, "stable_charges": [0, -1], "further_charges_may_be_stable": true, "transition_levels": [{"charges": "0/-1", "above_valence_band_eV": 1.0, "below_conduction_band_eV": 4.27}]}, "structure": {"cell": {"a": 12.385, "b": 9.23, "c": 9.407}, "sites": [["Zr", "8d", 0.1307, 0.226, 0.0479], ["W", "4c", 0, 0.5384, 0.25], ["P", "8d", 0.1433, 0.1169, 0.3947], ["O", "8d", 0.0279, 0.1698, 0.4168], ["O", "8d", 0.0701, 0.3503, 0.8727], ["O", "8d", 0.0939, 0.4263, 0.1602], ["O", "8d", 0.1517, 0.0449, 0.9289], ["O", "8d", 0.1764, 0.1412, 0.239], ["O", "8d", 0.2192, 0.2008, 0.4935]], "relaxed_in": "r²SCAN", "starting_structure": "a calculated one from the Materials Project"}, "ground_state": {"method": "r²SCAN", "program": "our DFT code", "energy_above_hull_meV_per_atom": 5, "magnetic_order": "none"}, "notes_on_the_results": {"notes": ["VASP then ran HSE06 on two of the defect's structures and on the perfect cell, with the atoms held. Those are the states that were stable in r²SCAN or might become so, and the hybrid hasn't tested any other charge. The valence-band top is the perfect cell's highest level, moved by r²SCAN's step from its k-point to the true top, and the gap of 5.3 eV is HSE06's by our DFT code. These values leave out spin–orbit coupling, which narrows the ground state's gap by 0.02 eV.", "As the Fermi level rises through the gap, the defect's charge goes from 0 to −1. (0/−1) lies 1.00 eV above the valence-band top and 4.27 eV below the conduction-band bottom. No positive state was found to be stable in the gap (but no starting structure put a second hole into the first one's distortion).", "Counting from the valence-band top, the study from r²SCAN's energies, in the same gap, has (0/−1) at 1.81 eV. That study's energy at a charge of 0 isn't plain r²SCAN's, whose self-interaction tends to spread a carrier. The trapped hole's energy is taken from its orbital, as calculated in the same structure without that carrier.", "At a charge of −1, it has 6 O at 1.88 to 2.04 Å, where Zr had 6 O at 2.03 to 2.18 Å. At a charge of 0, with one unpaired electron and 61% of the atoms' spin on one O, it has 6 O at 1.86 to 2.03 Å, where Zr had 6 O at 2.03 to 2.18 Å.", "With self-interaction taken out, the study in r²SCAN traps a hole 1.81 eV from the valence-band top, at a charge of 0. Methods can differ by half an eV or more on such a carrier, even on one structure.", "At a charge of +1, r²SCAN's own state would be stable. It is left out, since this method can't put a further hole's energy on the same footing as the trapped first one's, so the defect may well turn positive."]}, "run_times": {"this_property": ["Our DFT code, HSE06 single point with band energies (68 atoms, 4 k-points, bands at 3 k-points): 6.5 min on 32 vCPUs (AMD EPYC).", "Our DFT code, r²SCAN single point with band energies (68 atoms, 24 k-points, bands at 4 k-points): 24 s on 16 vCPUs (AMD EPYC).", "Our DFT code, r²SCAN DFPT Γ-point phonons, permittivity and Born charges with their ground state (68 atoms, 8 k-points, further k-points of its own for the field's response): 4.9 min on 16 vCPUs (AMD EPYC).", "pydefect, finite-size charge corrections, 19 runs: 2 to 4 s each on 4 vCPUs (AMD EPYC), summing to 53 s.", "Its runs, timed or not, include those on the perfect crystal, and the semilocal search for the defect's structures."]}}